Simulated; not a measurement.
{"formula": "CuAl3Se5", "space_group": "P1", "property": "Pockels effect", "method": {"name": "r²SCAN perturbation theory for χ⁽²⁾, the Raman tensors, the Born charges and the vibrations at Γ, in a clamped cell at 0 K and at low optical frequency", "program": "The DFT code, with our own scripts for combining those by Veithen, Gonze and Ghosez's formula", "known_error": "In our tests on ten bulk crystals with gaps over 1.5 eV in r²SCAN, a main entry was typically 16% from the measured one and 0.6 to 1.3 times it, but three or four times off against films of AlN and GaN, and other entries were rougher."}, "notes": ["r is in Voigt's notation, with x along a and y in the plane of a and b. Symmetry gives the entries that aren't listed, and all change sign in the inverted crystal.", "Each largest value is over all polarisations of the light and directions of the field. The field's sense, which isn't given, is the one that makes r positive, and its parts' signs follow that.", "A field E changes the refractive index n by −n³rE/2.", "Copper's filled 3d levels lie too high in r²SCAN, which often makes the gap far too narrow, so the electrons' response may be several times too large.", "The electrons' and the ions' parts are given for the six largest entries only.", "The remaining notes are on the crystal's structure and ground state.", "r²SCAN puts Cu's and Ag's filled d levels too high, so such a compound's gap is typically 0.6 to 1.1 eV too narrow, and can close."], "structure": {"cell": {"a": 5.534, "b": 6.728, "c": 6.799, "alpha": 79.7, "beta": 65.99, "gamma": 65.78}, "sites": [["Cu", "1a", 0, 0, 0], ["Al", "1a", 0.2342, 0.2025, 0.4084], ["Al", "1a", 0.6225, 0.5901, 0.1995], ["Al", "1a", 0.7956, 0.8021, 0.6193], ["Se", "1a", 0.1613, 0.9018, 0.3084], ["Se", "1a", 0.3631, 0.1087, 0.713], ["Se", "1a", 0.5522, 0.3072, 0.0952], ["Se", "1a", 0.7592, 0.4923, 0.5127], ["Se", "1a", 0.97, 0.6861, 0.9027]], "relaxed_in": "r²SCAN", "starting_structure": "a guess, made by putting other elements into another crystal's structure, and relaxing or resizing it with learned potentials"}, "values": {"largest_r_pm_per_V": 2.34, "largest_n3r_pm_per_V": 35.5, "largest_n3r_over_the_permittivity_along_the_field_pm_per_V": 4.18, "of_the_largest_r": {"light_polarised": "at θ = 74° from z and φ = 138° from x", "field": "at θ = 74° from z and φ = 142° from x", "electrons_part_pm_per_V": 1.96, "ions_part_pm_per_V": 0.38, "clamped_permittivity_along_the_field": 8.49, "vibrations_that_give_most": [{"frequency_cm-1": 186, "part_pm_per_V": 0.21, "kinetic_energy": "60% on Se and 36% on Cu"}, {"frequency_cm-1": 77, "part_pm_per_V": 0.16, "kinetic_energy": "55% on Se and 39% on Cu"}, {"frequency_cm-1": 134, "part_pm_per_V": 0.16, "kinetic_energy": "76% on Se and 21% on Al"}]}, "r_pm_per_V": {"r31": -1.12, "r21": 1.08, "r53": -1.07, "r41": 1.03, "r62": 1.01, "r63": 1.0, "r52": 0.97, "r61": -0.86, "r12": -0.8, "r22": 0.54, "r23": 0.45, "r13": -0.44, "r42": 0.41, "r51": -0.37, "r32": -0.3, "r43": -0.29, "r11": 0.21, "r33": -0.09}, "electrons_parts_pm_per_V": {"r31": -0.74, "r21": 0.67, "r53": -0.73, "r41": 0.77, "r62": 0.68, "r63": 0.78}, "ions_parts_pm_per_V": {"r31": -0.38, "r21": 0.41, "r53": -0.34, "r41": 0.26, "r62": 0.33, "r63": 0.21}, "refractive_indices_for_light_polarised": {"at θ = 45° from z and φ = −52° from x": 2.458, "at θ = 78° from z and φ = −154° from x": 2.471, "at θ = 47° from z and φ = 105° from x": 2.486}}, "ground_state": {"method": "r²SCAN", "program": "dft", "energy_above_hull_meV_per_atom": 2, "magnetic_order": "none"}, "notes_on_the_results": {"notes": ["The electrons' response keeps r²SCAN's own gap, which is about 2.2 eV on its k-mesh, though a mesh can miss the band edges. The cell is clamped, as above its acoustic resonances, so the part that a piezoelectric strain adds is left out.", "The product n³r is largest for about the same light and field as r.", "The ratio of n³r to the clamped permittivity along the field is largest for about the same light and field as r."]}, "run_times": {"this_property": ["r²SCAN DFPT Raman tensors and χ⁽²⁾ with their ground state (9 atoms, 4×4×4 k-mesh, 252-point k-mesh for the density and further k-points of its own for the field's response): 4.2 min on 16 vCPUs (AMD EPYC).", "r²SCAN DFPT Γ-point phonons, permittivity and Born charges with their ground state (9 atoms, 80 k-points, further k-points of its own for the field's response): 90 s on 16 vCPUs (Intel Xeon).", "Together these used 91 vCPU-minutes."]}}